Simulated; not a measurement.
{"formula": "La3CSb", "space_group": "P6_3/mmc", "property": "Mössbauer parameters", "of": {"nucleus": "121Sb"}, "method": {"name": "r²SCAN+rVV10", "program": "dft", "known_error": "In our tests its isomer shifts missed 16 measured ones by 0.5 mm/s on average, and its quadrupole couplings missed 83 measured ones of various elements, three of them Sb's, by 10% in the median."}, "notes": ["The parameters are for atoms at rest. Velocities are for the γ ray of 37.13 keV. The coupling is eQVzz, for the ground level's tabulated quadrupole moment Q of −543 mb (Stone, IAEA, INDC(NDS)-0833, 2021).", "The hyperfine field rests on the calculated magnetic order, leaves out its orbital and dipolar parts, and isn't given as a value. At Sb in Pd₂MnSb it was 15% too large (Phys. Rev. C 13, OSTI 7362589).", "The isomer shift is against InSb, from the density at the nucleus by a straight line that is fitted to the measured shifts of 16 sites. In our tests that line put InSb itself at +0.47 mm/s, and not at zero. How well it ranks similar crystals hasn't been tested.", "Spin–orbit coupling is left out, which can move the gradients at and beside Sb. In our tests it moved some heavy elements' by next to nothing, and Bi's in Bi₂Se₃ by over half.", "The gradients are those of the magnetic state, whose order, uneven filling of the orbitals or slight distortion can give a site a gradient or an asymmetry that the structure's symmetry forbids."], "caution": "The crystal's structure or ground state is in some doubt; see the notes after the results.", "structure": {"cell": {"a": 7.074, "c": 6.229}, "sites": [["La", "6h", 0.8349, 0.6698, 0.25], ["C", "2a", 0, 0, 0], ["Sb", "2c", "1/3", "2/3", 0.25]], "relaxed_in": "r²SCAN+rVV10", "starting_structure": "a calculated one from the Alexandria database"}, "values": {"sites": {"Sb": {"isomer_shift_mm_per_s": 1.38, "quadrupole_coupling_mm_per_s": -1.76, "Vzz_1e21_V_per_m2": 4.01, "asymmetry": 0, "Vzz_axis": "along c", "contact_hyperfine_field_T": null}}}, "ground_state": {"method": "r²SCAN+rVV10", "program": "dft", "energy_above_hull_meV_per_atom": 0, "magnetic_order": "ferromagnetic", "kind_of_order_is_decided_in_this_method": false}, "notes_on_the_results": {"notes": ["At Sb the calculation gives a contact hyperfine field of −0.8 T, counted as positive along the crystal's net spin moment.", "By Löwdin's projections, Sb's valence shell holds 1.56 s and 3.84 p electrons, of which the p orbital along the axis of Vzz holds 1.29 electrons, and the two across it 1.28 each on average. These counts move charge from anions to cations, so they compare only between sites with like neighbours, and to about 0.03 electron. In our tests an imbalance of under 0.2 electron followed the gradient poorly. In a few test crystals an s electron was worth about −19 mm/s of shift, and a p electron +1.", "The remaining notes are on the crystal's structure and ground state.", "The magnetic order is undecided, since a rougher run with opposed spins, which are slight within the atomic spheres, ended near or below parallel spins and wasn't followed up. DFT often gives a metal weak moments that the real one lacks, so this one's may not be real."]}, "run_times": {"this_property": ["r²SCAN+rVV10 single point with electric field gradients, 2 runs (10 atoms, spin-polarised): 46 s (810 k-points) and 48 s (1,872 k-points) on 16 vCPUs (AMD EPYC).", "r²SCAN+rVV10 single point (10 atoms, 392 k-points, spin-polarised): 38 s on 16 vCPUs (AMD EPYC).", "Together these used 35 vCPU-minutes."]}}